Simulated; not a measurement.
{"formula": "Cs2Li2PaSe4", "space_group": "C2/m", "property": "magnetic ordering temperature, exchange couplings and magnons", "method": {"name": "r²SCAN linear response, with a classical Monte Carlo", "program": "The DFT code and UppASD 6.0.2", "known_error": "Our tests had too few crystals with such spins to give its error."}, "notes": ["The spins are turned slightly, with all the electrons free to relax, and the energy is mapped on E = −Σ J e·e over pairs of unit vectors, so a positive J favours parallel spins.", "The response is on a k-mesh of 64 points, with 192 empty bands and a smearing of 0.05 eV.", "The Curie–Weiss temperature is much rougher than an ordering temperature, and can have the wrong sign where couplings compete.", "With the same couplings, quantum spins S would have mean-field and Curie–Weiss temperatures (S + 1)/S times as large as these classical ones.", "The remaining notes are on the crystal's structure and ground state.", "Few compounds of Pa have been made, so a missing competing phase is likelier than usual.", "A partly filled 5f shell has several states in r²SCAN, and a calculation can end in one that is up to 0.1 eV per atom above the lowest, with another gap and another ranking of the magnetic orders.", "r²SCAN puts the filled 5f levels of protactinium too high and the empty ones too low, so the real gap may be much wider than r²SCAN's.", "With spin–orbit coupling a gap in r²SCAN+rVV10 is usually too narrow, so it needn't be nearer the real one than the gap without.", "r²SCAN+rVV10 can choose the wrong magnetic order, or give one to a crystal that really has none."], "caution": "Some of these results are doubtful; see the notes after them.", "values": {"neel_temperature_K": null}, "structure": {"cell": {"a": 15.706, "b": 4.332, "c": 8.205, "beta": 108.75}, "sites": [["Cs", "4i", 0.1397, 0, 0.563], ["Li", "4i", 0.319, 0, 0.0139], ["Pa", "2a", 0, 0, 0], ["Se", "4i", 0.191, 0, 0.1529], ["Se", "4i", 0.4823, 0, 0.223]], "relaxed_in": "r²SCAN+rVV10", "starting_structure": "a calculated one from the Alexandria database"}, "ground_state": {"method": "r²SCAN+rVV10", "program": "dft", "energy_above_hull_meV_per_atom": 0, "magnetic_order": "antiferromagnetic"}, "notes_on_the_results": {"notes": ["Because of the f moments of Pa, none of the figures below is given as a value.", "In this calculation it is an insulator. Its spins are Pa 1.01 μB, with what they induce around them. Spin–orbit coupling is left out, and the functional describes the f moments of Pa badly, so what follows may be far from the truth.", "The chief couplings in meV, each with the first atom's number of such neighbours and how their spins lie: Pa–Pa −0.89 (2 at 4.33 Å, opposed), −0.02 (4 at 8.15 Å, half opposed), −0.03 (2 at 8.20 Å, opposed), −0.09 (2 at 8.66 Å, parallel).", "All of one atom's couplings add up to: Pa +1.69 meV. In such a sum each counts as positive where it favours this order. The model fades them out between 7 and 14 Å, and each sum is of the faded ones, though the chief couplings are given whole. In the model, parallel spins lie 1.9 meV per spin above this order, with the structure held.", "In the model this order is stable against every small turn, so no spiral, canting or other order lies lower.", "In a classical Monte Carlo (UppASD) it orders at 0.99 K, against 6.5 K in mean field. In one direction the order has next to no stiffness, so the Monte Carlo's figure depends much on the shape of the sample that was simulated, and isn't given as a value. The Curie–Weiss temperature is −7.9 K for these classical spins.", "Magnons, by UppASD's linear spin-wave theory without anisotropy: their band is 3.1 meV wide, and long waves travel at 1.9 km/s in the fastest direction and 0.27 in the slowest.", "In our tests this response put near neighbours' couplings up to about 4 meV too far in favour of the order that it started from. With couplings as weak as these, that can decide whether the order is stable, and raise its temperature and its magnons' energies and speeds.", "The remaining notes are on the crystal's structure and ground state.", "The ground state's moments on protactinium are the spins alone, without the orbital moments that spin–orbit coupling brings. The real moments on protactinium, and their order, may be quite different, or they may vanish."]}, "run_times": {"this_property": ["r²SCAN single point (18 atoms, 36 k-points, spin-polarised, light settings): 20 s on 16 vCPUs (Intel Xeon).", "r²SCAN single point with exchange couplings (18 atoms, 4×4×4 k-mesh, spin-polarised): 11 min on 32 vCPUs (Intel Xeon).", "UppASD, classical Heisenberg Monte Carlo temperature scan with the model's ground state and spin waves (2 spins and 40 couplings per cell, supercells of some thousands of spins): 31 s on 16 vCPUs (AMD EPYC).", "Together these used 6.2 vCPU-hours."]}}